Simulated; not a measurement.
{"material": "amorphous SiO₂/largely crystalline HfO₂ with an oxide layer of 75% In and 25% Sr", "family": "dipole layers between amorphous silica and largely crystalline hafnia", "design": {"dopant": "In", "codopant": "Sr", "share": 25}, "added_cations_1e14_per_cm2": {"In": 5.44, "Sr": 1.81}, "method": "Learned potentials made this structure. NEP89 quenched the two films, and PET-MAD relaxed them, and then, with every mass set to 25 u, melted the middle of the stack at 5000 K, held it at 3200 K for 4.5 ps, cooled it to 1400 K in 9 ps and then to 100 K, and relaxed it. r²SCAN at 500 eV (PAW, Γ point, dipole correction) then relaxed it for up to 12 steps, towards 0.12 eV/Å. Atoms tagged 0 stayed where the potentials put them, and those tagged 2 moved as one body. The undoped stacks' and crystalline oxides' values were calculated beforehand in the DFT code, with the same PAW files. A threshold shift is the vacuum step of a blank, which is the same stack with a layer of HfO₂, less this stack's.", "check_against_measurements": "This method missed its check: for six elements, differences between mean shifts were 0.32 V off, where 0.25 was allowed and predicting no change gives 0.44. That supports a large change's direction, and not its size. The other quantities are unchecked. No measured shift was compared for In. Measured with Sr alone, in other stacks: the most negative of five caps of unknown dose (Kirsch et al., Applied Physics Letters, 2008), whose shifts were 0.25 to 0.6 V in size (Sivasubramani et al., VLSI Symposium 2007).", "limits": "There is no silicon channel, gate metal or fixed charge, and the layer was put at the interface by hand. The potentials have no explicit long-range electrostatics. PET-MAD's energies favour large dipoles more than r²SCAN's do, so it probably exaggerates differences between layers. The slab's free faces can set its gap. The melt's height is fixed by an assumed volume for each oxide, which the added thickness mostly repeats.", "note": "This is one small glass. Its step scatters from glass to glass by 0.6 to 1.2 V, depending on the layer, so only the mean of many is a prediction. A state's shares are as the DFT code divides it among the atoms, and another division would give other shares.", "zero_of_the_shifts": "The blank only adds HfO₂ to HfO₂, which should shift nothing, yet its vacuum step lies 0.26 ± 0.05 V from that of the stack with no layer, for an unknown cause. So the zero of these shifts is unsure by about that much, and those from the blank were mostly more negative than the measured ones.", "threshold_shift_of_all_cells_V": {"mean": -0.549, "standard_error": 0.076, "cells": 127, "mean_from_the_stack_with_no_layer": -0.278}, "r2SCAN": {"vacuum_step_hafnia_less_silica_eV": -1.271, "slab_gap_eV": 3.404, "highest_filled_state_shares": {"Si": 0.04, "O": 0.94, "Hf": 0.0, "In": 0.0, "Sr": 0.01}, "lowest_empty_state_shares": {"Si": 0.02, "O": 0.55, "Hf": 0.07, "In": 0.36, "Sr": 0.01}, "threshold_shift_V": -0.334, "largest_force_left_eV_per_angstrom": 0.109, "dopants": {"In": {"effective_coordination_number": 4.6, "oxygen_bond_angstrom": 2.122, "share_of_its_oxygens_on_Si": 0.36, "share_of_its_oxygens_on_Hf": 0.72}, "Sr": {"effective_coordination_number": 5.74, "oxygen_bond_angstrom": 2.539, "share_of_its_oxygens_on_Si": 0.46, "share_of_its_oxygens_on_Hf": 0.54}}, "Si_O_Si_bridges": 41, "oxygens_on_one_Si": 14, "O_O_bonds": 0}, "structure_from_the_learned_potentials": {"cell_angstrom": [10.5, 10.5, 29.0], "elements": "Si Si O O Si O O Si O Si Si Si O O O O Si Si O O O O Si O O O O O Si O Si O O O O O Si O Si O Si O O O O O O O O O Si O Si Si Si Si O Si O O O O O Si Si O O O O O O Si O Hf O Hf O O O O O O O O O Hf O Hf Hf O O O O O O Hf Hf O Hf Hf O O O O O O Hf Hf O Hf Hf Hf O O Hf O Hf O O Hf O Hf O O Hf Hf O Hf O O O O O O Hf O O O O Hf O Hf O O In O In In O O In O O In O In O O O Sr O Sr O", "tags": "0110000100011010001011010101101001010110101110000001011100011110110101012221211111212112122112121111211222211121222122222222121122211122112211111111111111111111111", "positions_angstrom": [[4.136, 7.156, 6.424], [8.819, 0.528, 10.55], [9.849, 0.669, 11.754], [8.192, 3.64, 8.742], [0.783, 10.255, 6.076], [3.46, 0.611, 9.108], [5.888, 6.121, 8.642], [3.905, 6.508, 11.71], [10.328, 5.417, 8.02], [1.398, 2.364, 6.569], [1.23, 7.497, 5.995], [3.851, 9.617, 16.342], [8.221, 9.504, 10.726], [1.045, 3.868, 6.145], [1.838, 3.818, 9.368], [9.166, 0.664, 8.941], [3.33, 0.616, 7.5], [4.938, 7.411, 9.039], [2.364, 10.311, 16.296], [4.761, 0.127, 6.961], [8.582, 3.123, 13.628], [5.997, 3.328, 13.268], [5.347, 4.935, 7.62], [3.687, 0.265, 11.754], [4.253, 4.158, 8.529], [6.583, 8.13, 13.659], [7.31, 9.97, 7.177], [1.079, 6.452, 10.152], [9.098, 8.117, 10.878], [4.71, 5.647, 6.304], [8.37, 3.188, 10.259], [0.608, 2.029, 7.95], [0.932, 1.259, 5.44], [1.527, 1.49, 10.495], [3.703, 7.352, 7.982], [3.49, 5.246, 10.809], [5.804, 9.42, 7.245], [3.844, 2.672, 10.674], [7.802, 7.086, 13.421], [8.168, 1.87, 6.795], [0.824, 2.568, 9.509], [9.794, 10.191, 6.672], [6.945, 1.199, 16.275], [7.696, 1.729, 10.648], [2.621, 7.469, 11.998], [0.265, 6.257, 5.551], [1.03, 7.616, 7.624], [5.348, 8.243, 6.177], [2.071, 10.156, 7.094], [5.714, 8.797, 8.749], [7.937, 3.423, 7.168], [10.005, 3.052, 10.353], [8.584, 0.428, 7.419], [3.148, 1.179, 10.61], [3.375, 3.972, 9.855], [1.102, 7.031, 11.695], [6.418, 3.913, 6.992], [10.377, 4.962, 6.458], [2.784, 7.264, 5.567], [4.778, 7.46, 10.662], [0.032, 8.257, 11.65], [7.761, 4.213, 11.337], [7.443, 5.51, 13.626], [0.256, 6.779, 8.789], [7.442, 4.032, 12.939], [8.18, 7.185, 11.817], [2.973, 2.084, 6.871], [9.422, 7.565, 9.372], [0.846, 8.879, 5.224], [0.731, 5.972, 12.876], [8.918, 4.305, 6.214], [1.056, 5.013, 14.169], [3.476, 0.346, 23.711], [10.096, 7.343, 22.248], [5.962, 2.094, 21.948], [8.642, 5.772, 19.623], [5.96, 5.593, 21.955], [7.529, 0.126, 19.41], [8.97, 7.553, 14.459], [7.43, 7.621, 19.429], [4.454, 9.722, 17.882], [2.145, 0.193, 19.246], [0.711, 9.092, 21.956], [2.024, 3.71, 20.011], [0.709, 5.594, 21.961], [9.589, 6.828, 16.237], [2.415, 8.052, 18.426], [2.183, 2.094, 23.34], [6.14, 0.584, 18.051], [8.725, 3.842, 23.716], [8.686, 2.099, 21.752], [2.043, 2.63, 17.676], [7.135, 2.462, 18.601], [3.439, 2.101, 21.756], [9.742, 5.417, 17.941], [10.096, 3.844, 22.245], [3.184, 1.997, 19.432], [4.595, 1.976, 17.971], [0.671, 3.892, 18.549], [8.752, 1.908, 19.61], [5.961, 9.093, 21.952], [9.626, 8.816, 17.74], [4.578, 3.894, 19.916], [3.437, 9.092, 21.759], [3.474, 3.843, 23.714], [8.683, 5.592, 21.76], [2.182, 5.592, 23.344], [3.523, 9.21, 19.66], [3.748, 2.515, 14.744], [6.274, 7.145, 17.857], [2.182, 9.092, 23.343], [8.852, 9.07, 19.598], [8.725, 0.346, 23.706], [8.723, 7.343, 23.718], [7.431, 9.092, 23.34], [9.892, 7.332, 20.164], [10.099, 0.344, 22.239], [6.284, 3.842, 23.766], [3.434, 5.592, 21.758], [7.433, 2.094, 23.336], [3.474, 7.342, 23.713], [4.849, 0.344, 22.242], [6.286, 0.345, 23.766], [1.034, 3.842, 23.772], [3.423, 5.494, 19.622], [7.431, 5.592, 23.343], [6.73, 9.112, 17.142], [2.626, 6.7, 16.694], [1.036, 0.344, 23.766], [1.033, 7.345, 23.776], [6.283, 7.344, 23.768], [9.939, 0.282, 20.132], [4.65, 0.412, 20.116], [6.703, 0.503, 13.654], [4.845, 3.843, 22.24], [8.685, 9.09, 21.758], [4.494, 5.895, 17.768], [4.441, 7.319, 20.081], [0.711, 2.095, 21.952], [4.846, 7.341, 22.242], [5.888, 3.773, 15.843], [5.686, 1.82, 14.767], [9.652, 3.899, 20.108], [7.592, 6.605, 16.589], [2.02, 1.919, 15.688], [4.782, 10.478, 15.368], [1.033, 9.482, 17.681], [4.461, 4.518, 14.354], [3.956, 8.043, 15.997], [9.914, 2.339, 18.074], [5.671, 3.847, 17.934], [2.486, 5.41, 15.008], [0.959, 7.63, 16.239], [6.863, 9.546, 15.14], [0.095, 1.533, 15.14], [10.315, 2.042, 13.156], [6.898, 5.301, 18.804], [1.985, 5.452, 18.165], [4.634, 6.053, 13.036], [8.71, 3.073, 16.1], [1.258, 3.508, 13.638], [5.757, 9.697, 11.799], [10.372, 5.166, 15.296]]}, "structure_after_r2SCAN": {"cell_angstrom": [10.5, 10.5, 29.0], "elements": "Si Si O O Si O O Si O Si Si Si O O O O Si Si O O O O Si O O O O O Si O Si O O O O O Si O Si O Si O O O O O O O O O Si O Si Si Si Si O Si O O O O O Si Si O O O O O O Si O Hf O Hf O O O O O O O O O Hf O Hf Hf O O O O O O Hf Hf O Hf Hf O O O O O O Hf Hf O Hf Hf Hf O O Hf O Hf O O Hf O Hf O O Hf Hf O Hf O O O O O O Hf O O O O Hf O Hf O O In O In In O O In O O In O In O O O Sr O Sr O", "tags": "0110000100011010001011010101101001010110101110000001011100011110110101012221211111212112122112121111211222211121222122222222121122211122112211111111111111111111111", "positions_angstrom": [[4.136, 7.156, 6.424], [8.766, 0.487, 10.515], [9.828, 0.558, 11.68], [8.192, 3.64, 8.742], [0.783, 10.255, 6.076], [3.46, 0.611, 9.108], [5.888, 6.121, 8.642], [3.824, 6.534, 11.693], [10.328, 5.417, 8.02], [1.398, 2.364, 6.569], [1.23, 7.497, 5.995], [3.76, 9.621, 15.914], [8.146, 9.472, 10.632], [1.045, 3.868, 6.145], [1.824, 3.817, 9.359], [9.166, 0.664, 8.941], [3.33, 0.616, 7.5], [4.938, 7.411, 9.039], [2.295, 10.35, 15.842], [4.761, 0.127, 6.961], [8.431, 3.089, 13.489], [5.877, 3.337, 12.96], [5.347, 4.935, 7.62], [3.661, 0.264, 11.737], [4.253, 4.158, 8.529], [6.431, 8.118, 13.448], [7.31, 9.97, 7.177], [1.102, 6.472, 10.113], [9.017, 8.084, 10.795], [4.71, 5.647, 6.304], [8.374, 3.173, 10.238], [0.608, 2.029, 7.95], [0.932, 1.259, 5.44], [1.512, 1.48, 10.483], [3.703, 7.352, 7.982], [3.443, 5.252, 10.807], [5.804, 9.42, 7.245], [3.821, 2.679, 10.666], [7.64, 7.071, 13.228], [8.168, 1.87, 6.795], [0.817, 2.564, 9.508], [9.794, 10.191, 6.672], [6.841, 1.163, 15.954], [7.687, 1.725, 10.629], [2.527, 7.462, 12.028], [0.265, 6.257, 5.551], [1.03, 7.616, 7.624], [5.348, 8.243, 6.177], [2.071, 10.156, 7.094], [5.714, 8.797, 8.749], [7.937, 3.423, 7.168], [10.0, 3.028, 10.364], [8.584, 0.428, 7.419], [3.128, 1.19, 10.604], [3.358, 3.978, 9.848], [1.026, 7.011, 11.656], [6.418, 3.913, 6.992], [10.377, 4.962, 6.458], [2.784, 7.264, 5.567], [4.687, 7.482, 10.638], [-0.079, 8.2, 11.622], [7.746, 4.259, 11.224], [7.337, 5.498, 13.503], [0.256, 6.779, 8.789], [7.334, 4.04, 12.785], [8.037, 7.127, 11.63], [2.973, 2.084, 6.871], [9.406, 7.56, 9.304], [0.846, 8.879, 5.224], [0.618, 5.837, 12.688], [8.918, 4.305, 6.214], [0.918, 4.921, 14.004], [3.308, 0.352, 23.298], [9.928, 7.349, 21.834], [5.794, 2.1, 21.534], [8.458, 5.791, 19.256], [5.792, 5.599, 21.541], [7.383, 0.144, 19.083], [8.831, 7.614, 14.201], [7.27, 7.614, 19.082], [4.309, 9.738, 17.476], [1.99, 0.255, 18.802], [0.543, 9.098, 21.542], [1.871, 3.747, 19.64], [0.541, 5.6, 21.547], [9.461, 6.876, 15.969], [2.212, 8.154, 17.977], [2.015, 2.1, 22.926], [5.995, 0.572, 17.728], [8.557, 3.848, 23.302], [8.518, 2.105, 21.338], [1.957, 2.746, 17.296], [7.038, 2.474, 18.212], [3.27, 2.107, 21.342], [9.558, 5.436, 17.598], [9.928, 3.85, 21.831], [3.033, 2.033, 19.026], [4.462, 1.978, 17.586], [0.533, 3.945, 18.183], [8.64, 1.907, 19.228], [5.793, 9.099, 21.539], [9.5, 8.791, 17.314], [4.42, 3.889, 19.533], [3.269, 9.098, 21.345], [3.306, 3.849, 23.3], [8.515, 5.599, 21.346], [2.014, 5.598, 22.931], [3.332, 9.244, 19.232], [3.675, 2.484, 14.429], [6.094, 7.154, 17.512], [2.014, 9.098, 22.929], [8.69, 9.068, 19.178], [8.557, 0.352, 23.292], [8.555, 7.349, 23.304], [7.263, 9.098, 22.927], [9.736, 7.346, 19.753], [9.931, 0.35, 21.825], [6.116, 3.848, 23.352], [3.266, 5.599, 21.344], [7.265, 2.1, 22.922], [3.305, 7.349, 23.299], [4.681, 0.35, 21.828], [6.118, 0.351, 23.352], [0.866, 3.848, 23.358], [3.264, 5.499, 19.227], [7.263, 5.598, 22.929], [6.621, 9.126, 16.868], [2.474, 6.755, 16.332], [0.868, 0.35, 23.352], [0.865, 7.352, 23.362], [6.115, 7.35, 23.354], [9.803, 0.255, 19.712], [4.497, 0.416, 19.701], [6.753, 0.504, 13.344], [4.677, 3.849, 21.827], [8.517, 9.096, 21.344], [4.319, 5.873, 17.361], [4.265, 7.34, 19.642], [0.543, 2.101, 21.539], [4.678, 7.347, 21.828], [5.837, 3.71, 15.537], [5.625, 1.774, 14.412], [9.497, 3.911, 19.718], [7.445, 6.64, 16.274], [1.902, 1.968, 15.335], [4.743, 10.427, 14.95], [0.872, 9.607, 17.169], [4.366, 4.468, 14.16], [3.836, 8.038, 15.623], [9.838, 2.343, 17.732], [5.527, 3.834, 17.599], [2.356, 5.329, 14.772], [0.829, 7.661, 15.774], [6.887, 9.563, 14.87], [-0.054, 1.375, 15.041], [10.123, 1.925, 13.098], [6.704, 5.318, 18.45], [1.782, 5.567, 17.845], [4.589, 6.095, 12.998], [8.495, 3.154, 15.914], [1.094, 3.378, 13.554], [5.695, 9.676, 11.606], [10.227, 5.136, 15.093]]}, "run_times": ["melt and quench of 2 cells with the learned potential PET-MAD, 64 runs (163 atoms): 2,027 to 4,912 s each on 4 vCPUs (AMD EPYC, Intel Xeon).", "r²SCAN relaxation, 127 runs (163 atoms): 136 to 1,043 s each on 16 vCPUs (AMD EPYC, Intel Xeon).", "HSE06 single point, 4 runs (163 atoms): 420 to 833 s each on 16 vCPUs (AMD EPYC, Intel Xeon)."]}